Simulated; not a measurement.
{"formula": "Sr2NpPuO6", "space_group": "P2_1/c", "property": "electric field gradients and quadrupole couplings", "method": {"name": "r²SCAN+U (U = 1 eV on Np and 1 eV on Pu)", "program": "dft", "known_error": "In our tests on 74 crystals, none a known magnet or with a U, 83 quadrupole couplings lay typically 10% from the measured ones, but small ones can be far off, and in four salts with nearly degenerate d orbitals Fe's Mössbauer splittings were mostly 1.6 to 3 times too large."}, "notes": ["The gradients are for atoms at rest. Vzz is the tensor's principal value of largest size. A coupling is the size of eQVzz/h, for the isotope's tabulated quadrupole moment Q (Stone, IAEA, INDC(NDS)-0833, 2021). A site's number counts its element's sites in the structure's order.", "Spin–orbit coupling is left out, which can move the gradients at and beside Np and Pu. In our tests it moved some heavy elements' by next to nothing, and Bi's in Bi₂Se₃ by over half.", "The gradients are those of the magnetic state, whose order, uneven filling of the orbitals or slight distortion can give a site a gradient or an asymmetry that the structure's symmetry forbids. Where it makes a site's atoms differ, the largest is given. An NQR line leaves out the hyperfine field of that order, which would split it.", "The remaining notes are on the crystal's structure and ground state.", "The ground state's moments on neptunium and plutonium are the spins alone, without the orbital moments that spin–orbit coupling brings. The real moments on neptunium and plutonium, and their order, may be quite different, or they may vanish.", "r²SCAN+U can choose the wrong magnetic order, or give one to a crystal that really has none."], "caution": "Some of these results are doubtful; see the notes after them.", "values": {"sites": {"Sr": {"Vzz_1e21_V_per_m2": -5.84, "asymmetry": 0.4, "isotope": "87Sr", "quadrupole_coupling_size_MHz": 43.0, "highest_NQR_line_MHz": 7.08}, "Np": {"Vzz_1e21_V_per_m2": null}, "Pu": {"Vzz_1e21_V_per_m2": null}, "O1": {"Vzz_1e21_V_per_m2": 1.28, "asymmetry": 0.83, "Vzz_axis": "at 70° to its shortest bond (to Pu)", "isotope": "17O", "quadrupole_coupling_size_MHz": 0.795, "highest_NQR_line_MHz": 0.216}, "O2": {"Vzz_1e21_V_per_m2": 1.3, "asymmetry": 0.64, "Vzz_axis": "at 75° to its shortest bond (to Pu)", "isotope": "17O", "quadrupole_coupling_size_MHz": 0.804, "highest_NQR_line_MHz": 0.226}, "O3": {"Vzz_1e21_V_per_m2": 0.65, "asymmetry": 0.53, "Vzz_axis": "at 23° to its shortest bond (to Pu)", "isotope": "17O", "quadrupole_coupling_size_MHz": 0.404, "highest_NQR_line_MHz": 0.116}}}, "structure": {"cell": {"a": 5.989, "b": 6.165, "c": 10.477, "beta": 125.06}, "sites": [["Sr", "4e", 0.2408, 0.0471, 0.753], ["Np", "2a", 0, 0, 0], ["Pu", "2d", 0.5, 0, 0.5], ["O", "4e", 0.1424, 0.2035, 0.4395], ["O", "4e", 0.2489, 0.7006, 0.447], ["O", "4e", 0.356, 0.0465, 0.2501]], "relaxed_in": "r²SCAN+U (U = 1 eV on Np and 1 eV on Pu)", "starting_structure": "a calculated one from the Alexandria database"}, "ground_state": {"method": "r²SCAN+U", "program": "dft", "energy_above_hull_meV_per_atom": 21, "magnetic_order": "ferromagnetic"}, "notes_on_the_results": {"notes": ["In 10²¹ V/m², Vzz comes out as +11.8 (asymmetry 0.28) at Np and −30.5 (asymmetry 0.56) at Pu. That isn't given as a value, since the f shell may be partly filled, and this calculation can't be relied on for which of its orbitals are filled.", "By Löwdin's projections, O1's p orbital along the axis of Vzz holds 1.62 electrons, and the two across it 1.63 each on average; O2's p orbital along the axis of Vzz holds 1.63 electrons, and the two across it 1.63 each on average; O3's p orbital along the axis of Vzz holds 1.59 electrons, and the two across it 1.65 each on average. These counts move charge from anions to cations, so they compare only between sites with like neighbours, and to about 0.03 electron. In our tests an imbalance of under 0.2 electron followed the gradient poorly.", "Where the asymmetry is near 1, Vzz's sign and axis say little.", "The remaining notes are on the crystal's structure and ground state.", "The electrons with a U may settle in several states, and this is the lowest that a search found in this cell."]}, "run_times": {"this_property": ["r²SCAN+U single point with electric field gradients (20 atoms, 140 k-points, spin-polarised): 89 s on 16 vCPUs (Intel Xeon).", "r²SCAN+U single point (20 atoms, 140 k-points, spin-polarised): 2.0 min on 16 vCPUs (Intel Xeon).", "Together these used 56 vCPU-minutes."]}}